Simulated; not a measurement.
{"formula": "Mg2Al3CrS8", "space_group": "R-3m", "property": "phonon spectrum", "method": {"name": "harmonic phonons by finite displacements in r²SCAN", "program": "The DFT code for the forces and phonopy 4.13 for the interpolation, with our own scripts for the force constants and sums", "known_error": "In our tests of r²SCAN on magnetic insulators, mostly with a U, the highest optical frequency at Γ, without any longitudinal shift, was typically 1% from the measured one and at worst 35% (17 crystals), and the entropy, which lacks the spins' part, up to 22% too low (4)."}, "notes": ["The force constants are from frozen waves at 4 distinct wavevectors, on a superlattice that is at least 14 Å across.", "The LO–TO splitting is from Born charges and ε∞ found by perturbation theory with PBEsol+U, on the crystal as relaxed in PBEsol+U, with a U of 2.8 eV on Cr, so the longitudinal modes and the highest frequency are less sure than the rest.", "The optical frequencies at Γ are without the shift of the longitudinal modes.", "The sums over the modes are given whether or not the crystal survives to each temperature, and leave out anharmonicity, thermal expansion and the spins' part.", "An instability between the calculated wavevectors could be missed, as could a weak one to a uniform strain.", "The Debye temperature is that of a Debye spectrum with the same mean frequency, and can lie far from the usual one, which rests on the sound waves.", "The dispersion's lines are in the reciprocal axes of the conventional cell, and run from Γ up to the wave that doubles the primitive cell. A point with * is interpolated, which is least sure for the lowest branches, and can make a real mode imaginary. At ζ = 0 the longitudinal modes have their shift for that direction.", "Wavevectors q are in the reciprocal axes of the conventional cell.", "The remaining notes are on the crystal's structure and ground state.", "r²SCAN can choose the wrong magnetic order, or give one to a crystal that really has none."], "caution": "The crystal's structure or ground state is in some doubt; see the notes after the results.", "values": {"has_imaginary_modes": false, "highest_frequency_cm-1": 464, "optical_frequencies_at_gamma_cm-1": [139, 139, 140, 155, 156, 156, 182, 182, 183, 189, 194, 194, 201, 201, 232, 232, 289, 290, 290, 295, 299, 299, 304, 311, 311, 318, 318, 344, 355, 355, 375, 382, 384, 384, 400, 401, 401, 406, 423], "highest_longitudinal_frequency_at_gamma_cm-1": 460, "frequencies_at_zone_boundary_cm-1": {"q = (1/2, 0, 1/2)": [74, 74, 116, 120, 128, 163, 167, 170, 185, 185, 195, 197, 208, 222, 226, 233, 236, 250, 252, 253, 275, 276, 285, 296, 297, 301, 306, 309, 310, 312, 320, 332, 335, 367, 380, 380, 382, 384, 407, 418, 433, 449], "q = (0, 0, 3/2)": [79, 79, 110, 110, 131, 172, 172, 178, 182, 182, 183, 198, 198, 211, 216, 232, 232, 236, 259, 259, 266, 266, 275, 303, 303, 307, 307, 308, 310, 310, 315, 353, 353, 370, 378, 378, 384, 385, 385, 425, 432, 464], "q = (0, 1/2, 1)": [102, 105, 120, 123, 164, 168, 170, 178, 179, 182, 192, 198, 212, 215, 215, 234, 243, 246, 249, 267, 267, 272, 277, 285, 286, 294, 295, 300, 310, 326, 339, 362, 363, 370, 371, 379, 380, 384, 387, 393, 430, 438]}, "dispersion_cm-1": {"(ζ, 0, 0)": {"ζ = 0": [0, 0, 0, 138, 139, 140, 155, 156, 157, 182, 182, 183, 189, 194, 194, 201, 202, 231, 231, 289, 290, 292, 295, 299, 299, 304, 311, 311, 318, 343, 344, 355, 375, 382, 384, 384, 384, 400, 401, 406, 423, 444], "ζ = 3/4*": [67, 100, 123, 123, 138, 151, 165, 167, 172, 183, 186, 205, 206, 216, 222, 229, 232, 240, 252, 253, 262, 275, 285, 297, 299, 301, 309, 309, 311, 322, 330, 335, 354, 358, 380, 381, 384, 389, 403, 422, 429, 443], "ζ = 3/2": [102, 105, 120, 123, 164, 168, 170, 178, 179, 182, 192, 198, 212, 215, 215, 234, 243, 246, 249, 267, 267, 272, 277, 285, 286, 294, 295, 300, 310, 326, 339, 362, 363, 370, 371, 379, 380, 384, 387, 393, 430, 438]}, "(ζ, ζ, 0)": {"ζ = 0": [0, 0, 0, 138, 139, 140, 155, 156, 157, 182, 182, 183, 189, 194, 194, 201, 202, 231, 231, 289, 290, 292, 295, 299, 299, 304, 311, 311, 318, 343, 344, 355, 375, 382, 384, 384, 384, 400, 401, 406, 423, 444], "ζ = 1/3*": [85, 121, 125, 126, 139, 144, 166, 174, 183, 184, 209, 211, 219, 227, 231, 233, 235, 241, 242, 243, 262, 276, 283, 287, 296, 302, 302, 303, 311, 317, 326, 336, 353, 364, 378, 382, 382, 393, 398, 408, 424, 440], "ζ = 1/2": [102, 105, 120, 123, 164, 168, 170, 178, 179, 182, 192, 198, 212, 215, 215, 234, 243, 246, 249, 267, 267, 272, 277, 285, 286, 294, 295, 300, 310, 326, 339, 362, 363, 370, 371, 379, 380, 384, 387, 393, 430, 438]}, "(0, 0, ζ)": {"ζ = 0": [0, 0, 0, 138, 138, 140, 156, 156, 157, 182, 182, 183, 189, 194, 194, 201, 201, 231, 231, 289, 290, 290, 295, 299, 299, 311, 311, 318, 318, 332, 346, 355, 355, 382, 384, 384, 385, 400, 401, 401, 416, 460], "ζ = 3/4*": [49, 49, 106, 130, 130, 135, 165, 165, 176, 178, 178, 194, 194, 196, 202, 220, 220, 238, 238, 271, 283, 288, 288, 295, 295, 310, 310, 316, 316, 321, 332, 354, 354, 366, 381, 381, 393, 393, 394, 415, 422, 462], "ζ = 3/2": [79, 79, 110, 110, 131, 172, 172, 178, 182, 182, 183, 198, 198, 211, 216, 232, 232, 236, 259, 259, 266, 266, 275, 303, 303, 307, 307, 308, 310, 310, 315, 353, 353, 370, 378, 378, 384, 385, 385, 425, 432, 464]}}, "density_of_states": {"bin_width_cm-1": 25, "percent_of_modes": [0, 0, 1, 2, 5, 4, 7, 8, 8, 10, 5, 10, 12, 4, 5, 11, 5, 4, 0]}, "mean_frequency_cm-1": 267, "mean_frequency_by_element_cm-1": {"Mg": 273, "Al": 277, "Cr": 235, "S": 266}, "debye_temperature_of_the_mean_frequency_K": 512, "widest_gap_cm-1": 0, "zero_point_energy_meV_per_atom": 49.6, "vibrational_free_energy_meV_per_atom": {"50 K": 50, "100 K": 48, "200 K": 38, "298 K": 19, "600 K": -79, "1000 K": -266}, "vibrational_entropy_J_per_K_mol_atoms": {"50 K": 0.9, "100 K": 4.7, "200 K": 14.5, "298 K": 22.5, "600 K": 38.6, "1000 K": 51.0}, "isochoric_heat_capacity_J_per_K_mol_atoms": {"50 K": 2.5, "100 K": 9.4, "200 K": 18.3, "298 K": 21.5, "600 K": 24.0, "1000 K": 24.6}, "isochoric_specific_heat_at_298_K_J_per_g_K": 0.687, "mean_on_site_force_constant_N_per_m": {"Mg": 121, "Al": 137, "Cr": 195, "S": 150}, "rms_displacement_along_one_axis_at_298_K_Å": {"Mg": 0.091, "Al": 0.087, "Cr": 0.077, "S": 0.082}, "rms_displacement_along_one_axis_at_0_K_Å": {"Mg": 0.055, "Al": 0.052, "Cr": 0.042, "S": 0.049}, "rms_displacement_by_axis_at_298_K_Å": {"Mg": {"c": 0.09, "perpendicular to c": 0.091}, "Al": {"c": 0.091, "perpendicular to c": 0.086}, "Cr": {"c": 0.073, "perpendicular to c": 0.078}, "S": {"c": 0.083, "perpendicular to c": 0.082}}}, "structure": {"cell": {"a": 7.184, "c": 17.699}, "sites": [["Mg", "6c", 0, 0, 0.3742], ["Al", "9d", 0.5, 0, 0.5], ["Cr", "3a", 0, 0, 0], ["S", "6c", 0, 0, 0.238], ["S", "18h", 0.1507, 0.8493, 0.0876]], "relaxed_in": "r²SCAN", "starting_structure": "a calculated one from the Materials Project"}, "ground_state": {"method": "r²SCAN", "program": "dft", "energy_above_hull_meV_per_atom": 12, "magnetic_order": "antiferromagnetic"}, "notes_on_the_results": {"notes": ["The zone's boundary is listed only where a wave doubles the cell. The softest mode there has 57% of its kinetic energy on S, 19% on Al and 17% on Cr, and moves the atoms mostly along c.", "The spectrum has no gap wider than 6 cm⁻¹.", "The forces are those of its calculated antiferromagnetic order at 0 K.", "The remaining notes are on the crystal's structure and ground state.", "Without a U, the gap in r²SCAN of a compound with moments on an open d shell can be several times too narrow."]}, "run_times": {"this_property": ["r²SCAN single point, 48 runs (spin-polarised): from 12 s (28 atoms, 64 k-points) to 67 s (56 atoms, 32 k-points) on 16 vCPUs (AMD EPYC), summing to 34 min.", "PBEsol+U single point (28 atoms, 25 k-points, spin-polarised): 13 s on 4 vCPUs (AMD EPYC).", "PBEsol+U single point (28 atoms, 108 k-points, spin-polarised): 12 s on 16 vCPUs (AMD EPYC).", "PBEsol+U relaxation (28 atoms, 25 k-points, spin-polarised, 5 steps): 9 s on 16 vCPUs (AMD EPYC).", "PBEsol+U single point with band energies, 3 runs (28 atoms, 108 k-points, spin-polarised): from 17 s (bands at 22 k-points) to 20 s (bands at 20 k-points) on 16 vCPUs (AMD EPYC), summing to 55 s.", "PBEsol+U DFPT permittivity and Born charges with their ground state (28 atoms, 32 k-points, further k-points of its own for the field's response, spin-polarised): 1.7 min on 16 vCPUs (AMD EPYC).", "phonopy, phonon spectrum and thermal properties from given force constants (14 atoms): 6 s on 4 vCPUs (AMD EPYC).", "phonopy, phonon density of states from given force constants (14 atoms): 4 s on 4 vCPUs (AMD EPYC).", "phonopy, phonon dispersion from given force constants (14 atoms): 2 s on 4 vCPUs (AMD EPYC).", "Together these used 9.8 vCPU-hours."]}}